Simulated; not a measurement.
{"formula": "Ba4Ag2Au5", "space_group": "P2/m", "property": "optical response and colour of a metal", "method": {"name": "r²SCAN", "program": "dft", "known_error": "In our tests on 21 metals, its reflectance near 633 nm missed the measured one by 4 percentage points in the median, but by 19 to 28 in copper, TiN and AuAl₂, and in an earlier test by 38 in VN."}, "notes": ["The spectrum is that of independent particles, without local fields or spin–orbit coupling. The free electrons' damping isn't calculated, but taken as 0.1 eV. The transitions between bands are smeared by 0.1 eV, and their lifetimes, which would smooth peaks and dips, are left out.", "A reflectance is a flat surface's at normal incidence, and the colour is that of its mirror reflection in daylight. They and ε are means over polarisations. The film is free-standing and has that mean ε, and the sunlight is AM1.5G. The sphere is far smaller than the wavelength, and a value for a range is a mean over photon energy.", "r²SCAN puts the filled d bands of Au too high, so any transitions from them begin too low, in a true metal by some tenths of an eV.", "The lowest plasmon is taken as the first energy at which ε₁ rises through zero with an ε₂ under 2, or under 5 if that zero is sharp. The strongest peak of energy loss can lie far higher."], "values": {"unscreened_plasma_energy_of_free_electrons_eV": 2.72, "least_unscreened_plasma_energy_over_polarisations_eV": 2.19, "polarisation_of_plasmon_and_onset": "in the direction in which the crystal conducts best", "lowest_plasmon_eV": 7.97, "interband_onset_eV": null, "reflectance_percent": {"450 nm": 41, "550 nm": 46, "633 nm": 46, "650 nm": 46}, "permittivity_at_633_nm": {"ε1": -1.2, "ε2": 13}, "interband_ε2": {"0.5 eV": 54, "0.75 eV": 28, "1 eV": 19, "1.25 eV": 17, "1.5 eV": 15, "2 eV": 12, "3 eV": 5.7, "5 eV": 5.2}, "plasmonic_quality_−ε1/ε2_at_633_nm": 0.1, "colour_CIELAB": {"L*": 73, "a*": -2, "b*": 5, "C*": 5}, "sunlight_absorbed_by_an_opaque_piece_percent": 50, "daylight_through_a_10_nm_film_percent": 39, "width_of_hyperbolic_range_eV": 0.0, "absorption_of_a_small_sphere_in_water_um2_per_um3": {"400 to 700 nm": 26, "700 to 1350 nm": 9.6}, "mean_interband_ε2_from_800_to_2500_nm": 24}, "structure": {"cell": {"a": 8.252, "b": 4.247, "c": 9.466, "beta": 92.68}, "sites": [["Ba", "2m", 0.2263, 0, 0.3559], ["Ba", "2m", 0.2617, 0, 0.8699], ["Ag", "2n", 0.4274, 0.5, 0.6239], ["Au", "1b", 0, 0.5, 0], ["Au", "2n", 0.0944, 0.5, 0.627], ["Au", "2n", 0.3982, 0.5, 0.1202]], "relaxed_in": "r²SCAN", "starting_structure": "a calculated one from the Alexandria database"}, "ground_state": {"method": "r²SCAN", "program": "dft", "energy_above_hull_meV_per_atom": 47, "magnetic_order": "none"}, "notes_on_the_results": {"notes": ["The free electrons' plasma energy is 2.72 eV (3.1 along b, 2.8 at 32° from c and 2.2 at 30° from a). The plasmon is given for light polarised in the direction in which the crystal conducts best. That polarisation's ε₁ first rises through zero at 1.27 eV, but with an ε₂ of 8.2 that is too damped to count as a plasmon. The lowest zero that is sharp, or has little loss, is the plasmon at 7.97 eV.", "For light polarised in the direction in which the crystal conducts best, the ε₂ of the transitions between bands is already over 1 at 0.3 eV, the lowest energy that is looked at, so no onset is given. A clear window, in which it stays under 1 just above the plasmon, is looked for only where the plasmon lies under 5 eV.", "At 633 nm, by axis, ε is −4.5 + 17i at 33° from a, −1.5 + 13i at 30° from c and 2.3 + 7.1i along b. Depending on the polarisation, the reflectance runs from 31 to 57%, a contrast of 26 points.", "The absorption of a small sphere of it in water has no strong, clear peak between 0.5 and 5 eV, but rises to 68 μm² per μm³ by 5 eV. The sphere's plasmon needs ε₁ near −3.5 and a small ε₂.", "From 0.93 eV to 5.82 eV, ε₁ is negative for one polarisation and positive for another, and that is the widest of several such stretches. But to count as hyperbolic it has to be larger in size than ε₂ in both, and no such range is 0.05 eV wide. Within that stretch it comes nearest at 2.76 eV, where ε is −3.8 + 6.6i at 46° from c and 2.7 + 4.6i along b."]}, "run_times": {"this_property": ["r²SCAN single point with independent-particle optics (11 atoms, 192 k-points, 96-point k-mesh for the optics, 198 bands, k·p interpolation between the k-points): 46 s on 16 vCPUs (AMD EPYC)."]}}